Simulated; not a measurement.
{"formula": "Mg2VO3", "space_group": "P-3m1", "property": "surface energy and band edges", "of": {"face": "(1 0 -1 0)", "termination": "MgO, with VO at 0.87 Å beneath it as cut"}, "method": {"name": "r²SCAN+U (U = 1 eV on V) on a slab, with HSE06 for the band edges that are marked so", "program": "dft", "known_error": "Magnets with a gap are untested, and on ten faces of other crystals ionisation energies were on average 0.8 eV too low in r²SCAN and 0.4 eV off in HSE06, and up to 1.7 and 1.1 too low. No slab in those tests had a U."}, "notes": ["The slab was started in the crystal's magnetic order, and no other was tried at the face.", "The band edges are the crystal's own, and leave out the face's states in the gap.", "The moments are sizes, for each element's outermost atoms, however deep those lie. Each is within a sphere whose radius is about 0.4 of its atom's shortest bond, so a change in that bond at the face changes the value by that alone.", "The cut breaks 27.2 Mg–O (2.07 to 2.11 Å) and 9.1 V–O (2.16 Å) bonds per nm², for the two new faces together.", "With a U, the d or f electrons at a face may have several states, and no other was sought.", "The slab is bare and stoichiometric. A learned potential (PET-OMat) chose its cut and starting positions, from which r²SCAN+U relaxed it, with its middle held. A reconstruction may have been missed.", "The remaining notes are on the crystal's structure and ground state.", "In our tests on oxides, the gap in r²SCAN with a U missed measured ones by 0.5 eV on average, and was about as often too wide as too narrow.", "r²SCAN+U can choose the wrong magnetic order, or give one to a crystal that really has none."], "caution": "The crystal's structure or ground state is in some doubt; see the notes after the results.", "values": {"surface_energy_J_per_m2": 2.27, "ionisation_energy_eV": 4.06, "electron_affinity_eV": 1.61, "ionisation_energy_hse06_eV": 4.51, "electron_affinity_hse06_eV": 1.36, "gap_at_face_eV": 0.78, "empty_surface_states_below_conduction_bottom_eV": 1.67, "tensile_surface_stress_averaged_over_directions_N_per_m": 0.4, "outer_atoms_move_out_from_slab_middle_A": {"O": -0.24, "Mg": -0.11}, "moment_within_spheres_of_topmost_atoms_μB": {"V": 1.48}, "their_moment_within_spheres_in_the_crystal_μB": {"V": 2.18}}, "structure": {"cell": {"a": 2.983, "c": 7.427}, "sites": [["Mg", "2d", "1/3", "2/3", 0.3367], ["V", "1a", 0, 0, 0], ["O", "1b", 0, 0, 0.5], ["O", "2d", "1/3", "2/3", 0.8229]], "relaxed_in": "r²SCAN+U (U = 1 eV on V)", "starting_structure": "a calculated one from the Open Quantum Materials Database", "slab": {"atoms": 72, "thickness_A": 15.5, "surface_cell": {"a": 5.95, "b": 8.0, "gamma": 68.2}}}, "ground_state": {"method": "r²SCAN+U", "program": "dft", "energy_above_hull_meV_per_atom": 0, "magnetic_order": "antiferromagnetic"}, "notes_on_the_results": {"notes": ["The remaining notes are on the crystal's structure and ground state.", "The lowest calculated mixture of competing phases rests on the fitted energy of V, with which that metal's compounds are usually off by 0.1 eV for each of its atoms, and seldom by over 0.3. Alloys and other metal-rich compounds of V are left out in r²SCAN+U, and one of them might lower the mixture.", "A non-collinear magnetic order, of which none was calculated, is likely to be lower.", "In its magnetic order, a distortion strains the crystal by up to 0.3% and shifts atoms by up to 0.05 Å, which is averaged out in the structure that is given."]}, "run_times": {"this_property": ["The learned potential PET-OMat, first guess at the structure, which DFT may not use (24 atoms): 11 s on 4 vCPUs (Intel Xeon).", "The learned potential PET-OMat, screening and relaxations of candidate slabs, 5 runs: from 9 s (at most 96 atoms) to 4.0 min (at most 200 atoms, 5 faces) on 16 vCPUs (AMD EPYC), summing to 8.6 min.", "r²SCAN+U relaxation in a fixed cell, 6 runs (spin-polarised, cell with vacuum): from 39 s (72 atoms, 6 k-points, 6 steps) to 12 min (192 atoms, 8 k-points, 6 steps) on 16 vCPUs (AMD EPYC), summing to 26 min.", "r²SCAN+U single point, 12 runs (spin-polarised): from 12 s (24 atoms, 72 k-points) to 7.7 min (192 atoms, 10 k-points, cell with vacuum) on 16 vCPUs (AMD EPYC), summing to 22 min.", "r²SCAN+U single point with band energies, 3 runs (spin-polarised, cell with vacuum): from 3.2 min (72 atoms, 20 k-points, bands at 29 k-points) to 14 min (192 atoms, 10 k-points, bands at 22 k-points) on 16 vCPUs (AMD EPYC), summing to 22 min.", "r²SCAN+U single point with band energies (24 atoms, 36 k-points, bands at 1 k-point, spin-polarised): 15 s on 4 vCPUs (AMD EPYC).", "HSE06 single point with band energies (24 atoms, 36 k-points, bands at 2 k-points, spin-polarised): 50 s on 16 vCPUs (AMD EPYC).", "HSE06 single point, unfinished (72 atoms, 6 k-points, spin-polarised, cell with vacuum): 7.5 h on 16 vCPUs (AMD EPYC).", "HSE06 single point (120 atoms, 6 k-points, spin-polarised, cell with vacuum): 3.6 h on 32 vCPUs (AMD EPYC).", "HSE06 single point (48 atoms, 6 k-points, spin-polarised, cell with vacuum): 39 min on 16 vCPUs (AMD EPYC).", "Together these used 267 vCPU-hours.", "These runs were for 3 cuts of its faces together."]}}